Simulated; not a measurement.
{"formula": "MnNiIrAl", "space_group": "F-43m", "property": "optical response and colour of a metal", "method": {"name": "r²SCAN", "program": "dft", "known_error": "In our tests on 21 metals, its reflectance near 633 nm missed the measured one by 4 percentage points in the median, but by 19 to 28 in copper, TiN and AuAl₂, and in an earlier test by 38 in VN."}, "notes": ["The spectrum is that of independent particles, without local fields or spin–orbit coupling. The free electrons' damping isn't calculated, but taken as 0.1 eV. The transitions between bands are smeared by 0.1 eV, and their lifetimes, which would smooth peaks and dips, are left out.", "A reflectance is a flat surface's at normal incidence, and the colour is that of its mirror reflection in daylight. They and ε are means over polarisations. The film is free-standing and has that mean ε, and the sunlight is AM1.5G. The sphere is far smaller than the wavelength, and a value for a range is a mean over photon energy.", "These are the figures of the magnetic order that is given, and can change much with that order. The plasma energy and colour can be far off if the moments are false.", "The lowest plasmon is taken as the first energy at which ε₁ rises through zero with an ε₂ under 2, or under 5 if that zero is sharp. The strongest peak of energy loss can lie far higher. Over 8 eV ε₁ often grazes zero, so the plasmon can be many eV wide, and another zero could have counted. Its energy hasn't been tested against measurement.", "The remaining notes are on the crystal's structure and ground state.", "r²SCAN can give a metal moments that are too large, or that the real one lacks, and can choose the wrong order."], "values": {"unscreened_plasma_energy_of_free_electrons_eV": 5.1, "lowest_plasmon_eV": 19.39, "interband_onset_eV": null, "reflectance_percent": {"450 nm": 43, "550 nm": 53, "633 nm": 56, "650 nm": 56}, "permittivity_at_633_nm": {"ε1": -1.8, "ε2": 21}, "interband_ε2": {"0.5 eV": 41, "0.75 eV": 30, "1 eV": 16, "1.25 eV": 15, "1.5 eV": 20, "2 eV": 20, "3 eV": 10, "5 eV": 8.5}, "plasmonic_quality_−ε1/ε2_at_633_nm": 0.09, "colour_CIELAB": {"L*": 77, "a*": 1, "b*": 9, "C*": 10}, "sunlight_absorbed_by_an_opaque_piece_percent": 45, "daylight_through_a_10_nm_film_percent": 28, "absorption_of_a_small_sphere_in_water_um2_per_um3": {"400 to 700 nm": 18, "700 to 1350 nm": 6.4}, "mean_interband_ε2_from_800_to_2500_nm": 22}, "structure": {"cell": {"a": 5.936}, "sites": [["Mn", "4a", 0, 0, 0], ["Ni", "4c", 0.25, 0.25, 0.25], ["Ir", "4d", 0.75, 0.75, 0.75], ["Al", "4b", 0.5, 0.5, 0.5]], "relaxed_in": "r²SCAN", "starting_structure": "a calculated one from the Alexandria database"}, "ground_state": {"method": "r²SCAN", "program": "dft", "energy_above_hull_meV_per_atom": 12, "magnetic_order": "ferromagnetic"}, "notes_on_the_results": {"notes": ["The mean ε₁ first rises through zero at 1.23 eV, but with an ε₂ of 16 that is too damped to count as a plasmon. The lowest zero that is sharp, or has little loss, is the plasmon at 19.39 eV.", "Up to 8 eV, the mean ε₂ of the transitions between bands has local peaks of 48 at 0.4 eV, 25 at 1.7 eV and 15 at 4.2 eV. It is already over 1 at 0.3 eV, the lowest energy that is looked at, so no onset is given. A clear window, in which it stays under 1 just above the plasmon, is looked for only where the plasmon lies under 5 eV.", "The absorption of a small sphere of it in water has no strong, clear peak between 0.5 and 5 eV, but rises to 61 μm² per μm³ by 5 eV. The sphere's plasmon needs ε₁ near −3.5 and a small ε₂."]}, "run_times": {"this_property": ["r²SCAN single point with independent-particle optics (4 atoms, 16×16×16 k-mesh, 64 bands, k·p interpolation between the k-points, spin-polarised): 1.9 min on 4 vCPUs (Intel Xeon)."]}}